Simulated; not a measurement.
{"formula": "CaGd2Cu2Al7", "space_group": "R-3m", "property": "magnetic ground state among collinear orders", "method": {"name": "r²SCAN", "program": "dft", "known_error": "On compounds whose moments are Gd's in our tests, it told rightly whether a magnet has a net moment or is an antiferromagnet in 74 of 88, and gave a net moment to 14 of the 68 antiferromagnets. Its competing phases and elements may have used any of our builds. Put on one zero, their energies agreed within 0.13 meV per atom in nine of ten, but about one magnetic run in fifty ended in another state."}, "notes": ["The moments are spins alone, and a site's is that within a sphere whose radius is about 0.4 of its atom's shortest bond.", "A label such as Al1 counts that element's sites, in the structure's order.", "r²SCAN can choose the wrong magnetic order in a metal."], "caution": "Some of these results are doubtful; see the notes after them.", "values": {"magnetic_order": "antiferromagnetic", "kind_of_order_is_decided_in_this_method": true, "net_moment_μB_per_formula_unit": 0.0, "site_moments_μB": {"Gd": [7.31, -7.31], "Al1": [0.04, -0.04]}, "list_of_orders": [{"order": "parallel spins", "energy_meV_per_magnetic_atom": 0}, {"order": "the ground state's order (spins opposed in none of the Gd–Gd pairs at 3.41 Å and all at 7.29 Å)", "energy_meV_per_magnetic_atom": 0.5}, {"order": "spins opposed in 1/6 of the Gd–Gd pairs at 3.41 Å and half at 7.29 Å", "energy_meV_per_magnetic_atom": 6.1}, {"order": "spins opposed in 1/3 of the Gd–Gd pairs at 3.41 Å and all at 7.29 Å", "energy_meV_per_magnetic_atom": 22}, {"order": "spins opposed in all of the Gd–Gd pairs at 3.41 Å and none at 7.29 Å", "energy_meV_per_magnetic_atom": 42}]}, "structure": {"cell": {"a": 5.522, "c": 25.499}, "sites": [["Ca", "3a", 0, 0, 0], ["Gd", "6c", 0, 0, 0.143], ["Cu", "6c", 0, 0, 0.3352], ["Al", "3b", 0, 0, 0.5], ["Al", "18h", 0.1639, 0.8361, 0.2554]], "relaxed_in": "r²SCAN", "starting_structure": "a calculated one from the Open Quantum Materials Database"}, "ground_state": {"method": "r²SCAN", "program": "dft", "energy_above_hull_meV_per_atom": 2}, "notes_on_the_results": {"notes": ["By their coarse meshes of k-points, the list's energies can be several meV off.", "Spins are parallel out to 6.49 Å, and opposed in all of the Gd–Gd pairs at 7.29 Å and in none at 8.52 Å. The spins form (001) layers 1.2 to 7.3 Å apart, two up and two down.", "This is the lowest state found from nine collinear starts. The list's distances and energies, per Gd, are from rougher runs with fewer k-points, on the structure relaxed from parallel spins. With the full k-points, and relaxed only where that promised a gain, this state lies 6.5 meV per Gd below parallel spins. Relaxing this order promised next to no gain, so its structure is the one to which the parallel start relaxed. The list leaves out further states, from +23 up."]}}